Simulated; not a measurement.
{"material": "amorphous SiO₂/largely crystalline HfO₂ with an oxide layer of 75% Ga and 25% W", "family": "dipole layers between amorphous silica and largely crystalline hafnia", "design": {"dopant": "W", "codopant": "Ga", "share": 75}, "added_cations_1e14_per_cm2": {"Ga": 5.44, "W": 1.81}, "method": "Learned potentials made this structure. NEP89 quenched the two films, and PET-MAD relaxed them, and then, with every mass set to 25 u, melted the middle of the stack at 5000 K, held it at 3200 K for 4.5 ps, cooled it to 1400 K in 9 ps and then to 100 K, and relaxed it. r²SCAN at 500 eV (PAW, Γ point, dipole correction) then relaxed it for up to 12 steps, towards 0.12 eV/Å. Atoms tagged 0 stayed where the potentials put them, and those tagged 2 moved as one body. The undoped stacks' and crystalline oxides' values were calculated beforehand in the DFT code, with the same PAW files. A threshold shift is the vacuum step of a blank, which is the same stack with a layer of HfO₂, less this stack's.", "check_against_measurements": "This method missed its check: for six elements, differences between mean shifts were 0.32 V off, where 0.25 was allowed and predicting no change gives 0.44. That supports a large change's direction, and not its size. The other quantities are unchecked. No measured shift was compared for Ga. No measured shift was compared for W.", "limits": "There is no silicon channel, gate metal or fixed charge, and the layer was put at the interface by hand. The potentials have no explicit long-range electrostatics. PET-MAD's energies favour large dipoles more than r²SCAN's do, so it probably exaggerates differences between layers. The slab's free faces can set its gap. The melt's height is fixed by an assumed volume for each oxide, which the added thickness mostly repeats.", "note": "This is one small glass. Its step scatters from glass to glass by 0.6 to 1.2 V, depending on the layer, so only the mean of many is a prediction. A state's shares are as the DFT code divides it among the atoms, and another division would give other shares.", "zero_of_the_shifts": "The blank only adds HfO₂ to HfO₂, which should shift nothing, yet its vacuum step lies 0.26 ± 0.05 V from that of the stack with no layer, for an unknown cause. So the zero of these shifts is unsure by about that much, and those from the blank were mostly more negative than the measured ones.", "threshold_shift_of_all_cells_V": {"mean": 0.185, "standard_error": 0.071, "cells": 127, "mean_from_the_stack_with_no_layer": 0.453}, "r2SCAN": {"vacuum_step_hafnia_less_silica_eV": -0.975, "slab_gap_eV": 3.365, "highest_filled_state_shares": {"O": 0.96, "Si": 0.0, "Hf": 0.04, "Ga": 0.0, "W": 0.0}, "lowest_empty_state_shares": {"O": 0.39, "Si": 0.01, "Hf": 0.07, "Ga": 0.02, "W": 0.51}, "threshold_shift_V": -0.569, "largest_force_left_eV_per_angstrom": 0.405, "dopants": {"Ga": {"effective_coordination_number": 3.86, "oxygen_bond_angstrom": 1.844, "share_of_its_oxygens_on_Si": 0.19, "share_of_its_oxygens_on_Hf": 0.67}, "W": {"effective_coordination_number": 4.36, "oxygen_bond_angstrom": 1.811, "share_of_its_oxygens_on_Si": 0.11, "share_of_its_oxygens_on_Hf": 0.33}}, "Si_O_Si_bridges": 46, "oxygens_on_one_Si": 4, "O_O_bonds": 0}, "structure_from_the_learned_potentials": {"cell_angstrom": [10.5, 10.5, 29.0], "elements": "O Si Si Si O O O Si O O O O O O O Si O O Si Si O O Si O O Si O O Si O Si O Si O Si O O O Si O O O O O Si Si O O O Si O O O O Si O O Si O O O O O Si O Si O Si Si Si O O O O O Hf O Hf O O Hf Hf Hf Hf Hf O O O Hf O O O O Hf O Hf O O O O O O O O O O O O O Hf O Hf Hf O Hf Hf O O O O Hf Hf O O O Hf O O Hf O Hf Hf Hf O O O Hf O O O O Hf O O Ga O Ga O O Ga W O Ga O O O O O Ga O O O W O Ga O O", "tags": "11101010011010101100010010001110100001111110111101101010100001010011101011112111111121212122222122121222122212212221111121112221112222112212212111111111111111111111111", "positions_angstrom": [[1.185, 8.05, 12.681], [6.005, 9.23, 10.202], [4.484, 6.652, 10.523], [6.634, 8.382, 7.352], [5.387, 0.159, 10.614], [3.826, 2.789, 8.667], [7.184, 8.984, 11.314], [9.465, 2.589, 8.12], [0.504, 2.255, 7.656], [0.077, 2.633, 11.485], [4.828, 8.14, 10.023], [0.215, 10.23, 7.614], [3.414, 6.898, 11.731], [9.564, 5.928, 5.933], [0.974, 0.197, 12.397], [0.152, 10.073, 5.978], [2.098, 3.804, 10.319], [4.87, 3.724, 10.697], [8.408, 1.641, 5.683], [4.251, 2.934, 7.128], [5.741, 6.997, 7.354], [3.208, 4.628, 18.571], [5.97, 5.375, 7.275], [7.142, 5.053, 6.211], [7.347, 3.847, 11.232], [5.689, 0.572, 5.945], [8.088, 7.968, 6.809], [10.138, 7.206, 8.243], [9.41, 1.585, 10.998], [1.249, 4.534, 12.705], [6.223, 4.572, 10.344], [8.391, 1.663, 7.318], [3.578, 3.981, 9.763], [6.766, 9.087, 8.794], [2.854, 0.858, 5.991], [1.548, 0.157, 5.319], [4.211, 0.313, 5.275], [1.368, 0.862, 9.843], [10.43, 6.797, 9.794], [5.77, 2.04, 12.488], [5.917, 6.046, 10.971], [9.36, 7.72, 10.61], [3.79, 5.612, 9.44], [4.683, 4.481, 6.828], [2.19, 7.9, 11.412], [0.424, 9.386, 13.166], [7.502, 3.471, 13.889], [9.042, 2.286, 9.612], [3.076, 2.492, 6.066], [4.841, 0.828, 12.012], [10.418, 5.249, 10.386], [6.43, 4.784, 8.711], [1.41, 7.35, 10.118], [9.149, 4.119, 7.724], [7.202, 2.78, 12.488], [2.651, 0.53, 7.601], [0.458, 9.555, 14.754], [9.586, 7.378, 6.71], [9.504, 0.503, 5.285], [8.792, 3.213, 5.284], [6.974, 1.133, 5.095], [3.307, 1.324, 11.675], [6.045, 9.573, 6.44], [2.101, 0.365, 11.205], [5.433, 1.809, 6.982], [8.686, 4.574, 6.23], [9.429, 10.456, 10.635], [8.781, 9.085, 11.217], [0.789, 4.095, 11.231], [1.196, 0.878, 8.235], [9.3, 9.122, 12.819], [10.424, 8.464, 5.812], [8.126, 7.513, 20.293], [10.406, 1.802, 17.884], [2.148, 0.933, 19.429], [10.412, 1.161, 19.723], [10.165, 1.317, 22.09], [2.064, 6.203, 18.301], [1.574, 10.135, 16.863], [9.085, 10.069, 17.336], [7.296, 0.394, 16.814], [8.963, 8.878, 19.022], [9.844, 6.215, 16.46], [6.402, 0.457, 20.0], [6.665, 5.096, 23.479], [1.286, 6.372, 20.118], [4.916, 9.048, 23.843], [2.941, 8.156, 18.435], [4.916, 7.68, 22.373], [4.752, 9.99, 19.57], [3.16, 3.845, 21.893], [6.664, 6.564, 22.084], [10.168, 3.845, 21.896], [10.164, 5.094, 23.482], [3.162, 1.316, 22.087], [8.055, 3.254, 18.409], [4.912, 3.799, 23.843], [1.417, 9.044, 23.845], [3.194, 8.797, 14.616], [10.164, 6.564, 22.088], [4.927, 2.151, 20.281], [1.416, 3.798, 23.855], [1.414, 0.987, 23.905], [8.414, 0.991, 23.904], [10.473, 2.21, 14.818], [8.411, 6.242, 23.902], [6.672, 3.843, 21.895], [4.916, 0.989, 23.897], [5.134, 7.176, 20.203], [4.915, 2.43, 22.372], [6.672, 9.093, 21.89], [0.032, 4.821, 20.055], [1.414, 7.679, 22.37], [1.413, 6.241, 23.902], [8.415, 7.681, 22.371], [10.313, 0.689, 16.174], [6.874, 9.475, 18.354], [1.37, 6.959, 16.394], [8.622, 5.015, 19.576], [1.19, 2.993, 20.216], [10.164, 10.341, 23.476], [3.202, 2.716, 19.444], [5.124, 4.597, 16.014], [6.466, 6.797, 18.064], [3.166, 6.565, 22.088], [6.667, 10.345, 23.475], [10.167, 9.094, 21.889], [8.868, 2.564, 20.116], [6.814, 5.982, 19.948], [8.487, 0.106, 20.111], [1.414, 2.432, 22.379], [8.416, 2.434, 22.377], [3.164, 10.341, 23.474], [8.42, 3.799, 23.854], [3.696, 2.242, 17.488], [0.441, 4.974, 18.052], [3.163, 5.094, 23.479], [6.668, 1.316, 22.085], [8.974, 7.403, 15.212], [4.916, 6.241, 23.905], [8.418, 9.048, 23.846], [5.057, 8.341, 18.546], [3.164, 9.093, 21.888], [0.334, 9.647, 19.379], [6.411, 5.282, 17.078], [2.697, 9.382, 11.016], [8.24, 8.82, 14.472], [8.374, 0.036, 15.058], [4.905, 8.323, 16.455], [1.802, 8.63, 15.79], [3.797, 3.325, 16.04], [2.231, 4.07, 15.57], [8.75, 3.414, 15.18], [6.435, 8.376, 14.206], [4.813, 10.22, 13.193], [8.27, 2.203, 16.515], [5.563, 0.207, 15.753], [6.802, 1.618, 18.412], [0.892, 3.767, 14.295], [9.644, 7.354, 18.022], [4.091, 2.277, 14.739], [8.286, 1.618, 12.141], [4.979, 9.244, 14.856], [8.161, 4.767, 16.731], [2.055, 9.785, 18.659], [6.351, 4.29, 18.717], [10.025, 4.738, 15.001]]}, "structure_after_r2SCAN": {"cell_angstrom": [10.5, 10.5, 29.0], "elements": "O Si Si Si O O O Si O O O O O O O Si O O Si Si O O Si O O Si O O Si O Si O Si O Si O O O Si O O O O O Si Si O O O Si O O O O Si O O Si O O O O O Si O Si O Si Si Si O O O O O Hf O Hf O O Hf Hf Hf Hf Hf O O O Hf O O O O Hf O Hf O O O O O O O O O O O O O Hf O Hf Hf O Hf Hf O O O O Hf Hf O O O Hf O O Hf O Hf Hf Hf O O O Hf O O O O Hf O O Ga O Ga O O Ga W O Ga O O O O O Ga O O O W O Ga O O", "tags": "11101010011010101100010010001110100001111110111101101010100001010011101011112111111121212122222122121222122212212221111121112221112222112212212111111111111111111111111", "positions_angstrom": [[1.161, 8.143, 12.727], [5.997, 9.255, 10.203], [4.449, 6.679, 10.533], [6.634, 8.382, 7.352], [5.389, 0.189, 10.627], [3.826, 2.789, 8.667], [7.169, 9.01, 11.319], [9.465, 2.589, 8.12], [0.504, 2.255, 7.656], [0.057, 2.691, 11.48], [4.815, 8.165, 10.036], [0.215, 10.23, 7.614], [3.386, 6.936, 11.746], [9.564, 5.928, 5.933], [0.966, 0.276, 12.383], [0.152, 10.073, 5.978], [2.083, 3.831, 10.342], [4.851, 3.743, 10.689], [8.408, 1.641, 5.683], [4.251, 2.934, 7.128], [5.741, 6.997, 7.354], [3.055, 4.866, 18.478], [5.97, 5.375, 7.275], [7.142, 5.053, 6.211], [7.344, 3.876, 11.194], [5.689, 0.572, 5.945], [8.088, 7.968, 6.809], [10.138, 7.206, 8.243], [9.404, 1.625, 11.006], [1.168, 4.652, 12.702], [6.2, 4.593, 10.338], [8.391, 1.663, 7.318], [3.557, 3.996, 9.763], [6.766, 9.087, 8.794], [2.854, 0.858, 5.991], [1.548, 0.157, 5.319], [4.211, 0.313, 5.275], [1.361, 0.876, 9.838], [10.415, 6.846, 9.808], [5.762, 2.12, 12.479], [5.881, 6.06, 10.97], [9.348, 7.773, 10.627], [3.76, 5.632, 9.449], [4.683, 4.481, 6.828], [2.165, 7.957, 11.458], [0.399, 9.492, 13.191], [7.534, 3.599, 13.828], [9.037, 2.301, 9.608], [3.076, 2.492, 6.066], [4.836, 0.906, 12.0], [10.402, 5.293, 10.363], [6.43, 4.784, 8.711], [1.382, 7.416, 10.16], [9.149, 4.119, 7.724], [7.202, 2.842, 12.474], [2.651, 0.53, 7.601], [0.432, 9.752, 14.766], [9.586, 7.378, 6.71], [9.504, 0.503, 5.285], [8.792, 3.213, 5.284], [6.974, 1.133, 5.095], [3.306, 1.397, 11.636], [6.045, 9.573, 6.44], [2.105, 0.413, 11.206], [5.433, 1.809, 6.982], [8.686, 4.574, 6.23], [9.414, 10.495, 10.636], [8.767, 9.134, 11.245], [0.761, 4.153, 11.233], [1.196, 0.878, 8.235], [9.274, 9.238, 12.848], [10.424, 8.464, 5.812], [8.062, 8.047, 20.412], [10.533, 1.995, 17.863], [2.114, 1.212, 19.506], [10.385, 1.549, 19.753], [10.104, 1.91, 22.2], [1.938, 6.485, 18.333], [1.545, 10.362, 16.882], [8.976, 10.446, 17.308], [7.223, 0.858, 16.855], [8.845, 9.283, 19.015], [9.7, 6.535, 16.532], [6.341, 0.948, 20.078], [6.604, 5.69, 23.588], [1.201, 6.542, 20.136], [4.855, 9.642, 23.953], [2.851, 8.464, 18.526], [4.855, 8.274, 22.482], [4.687, 10.472, 19.67], [3.099, 4.439, 22.002], [6.603, 7.157, 22.194], [10.107, 4.439, 22.005], [10.103, 5.688, 23.591], [3.102, 1.91, 22.197], [7.843, 3.806, 18.427], [4.851, 4.392, 23.953], [1.356, 9.638, 23.954], [3.17, 8.985, 14.68], [10.103, 7.158, 22.198], [4.887, 2.616, 20.389], [1.356, 4.391, 23.965], [1.353, 1.581, 24.015], [8.353, 1.584, 24.014], [10.414, 2.461, 14.824], [8.35, 6.836, 24.012], [6.611, 4.437, 22.005], [4.855, 1.582, 24.007], [5.044, 7.69, 20.341], [4.854, 3.023, 22.481], [6.611, 9.686, 21.999], [-0.12, 5.056, 20.019], [1.353, 8.273, 22.479], [1.352, 6.835, 24.012], [8.354, 8.275, 22.48], [10.343, 0.938, 16.205], [6.776, 9.997, 18.421], [1.281, 7.199, 16.422], [8.478, 5.517, 19.676], [1.168, 3.327, 20.316], [10.104, 10.935, 23.585], [3.14, 2.976, 19.5], [4.816, 5.443, 16.315], [6.496, 7.389, 18.263], [3.105, 7.159, 22.198], [6.606, 10.938, 23.584], [10.106, 9.687, 21.998], [9.0, 3.142, 19.964], [6.747, 6.494, 20.117], [8.455, 0.618, 20.1], [1.353, 3.026, 22.489], [8.356, 3.027, 22.486], [3.103, 10.934, 23.584], [8.359, 4.393, 23.963], [3.733, 2.574, 17.593], [0.281, 5.26, 18.037], [3.102, 5.687, 23.589], [6.607, 1.909, 22.194], [8.914, 7.77, 15.287], [4.855, 6.835, 24.015], [8.357, 9.641, 23.955], [4.955, 8.806, 18.68], [3.103, 9.686, 21.997], [0.22, 9.99, 19.415], [6.28, 5.926, 17.223], [2.704, 9.427, 11.059], [8.185, 9.19, 14.545], [8.286, 0.424, 15.057], [4.845, 8.665, 16.589], [1.766, 8.846, 15.831], [3.803, 3.89, 16.318], [2.199, 4.242, 15.597], [8.772, 3.576, 15.11], [6.402, 8.619, 14.343], [4.761, 10.371, 13.232], [8.199, 2.672, 16.604], [5.518, 0.502, 15.769], [6.712, 2.109, 18.471], [0.846, 4.05, 14.364], [9.623, 7.756, 18.068], [4.565, 3.01, 15.093], [8.272, 1.663, 12.138], [4.941, 9.493, 14.951], [7.971, 5.282, 16.842], [1.929, 10.082, 18.704], [6.171, 4.853, 18.83], [9.948, 5.0, 15.082]]}, "run_times": ["melt and quench of 2 cells with the learned potential PET-MAD, 64 runs (167 atoms): 2,090 to 6,713 s each on 4 vCPUs (AMD EPYC, Intel Xeon).", "r²SCAN relaxation, 127 runs (167 atoms): 114 to 1,337 s each on 16 vCPUs (AMD EPYC, Intel Xeon).", "HSE06 single point, 4 runs (167 atoms): 432 to 1,443 s each on 16 vCPUs (AMD EPYC, Intel Xeon)."]}